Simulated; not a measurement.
{"fragment": "cyclo[C(CC)CHCH(O)CHCHCH]", "formula": "C8H5O", "face": "Mo(111)", "about": "Part of a network of reactions for the thermal atomic layer deposition of Mo on itself. The slab was cut from the crystal at rev-vdW-DF2's lattice (a = 3.149 Å), and is 9.7 Å thick, with its lowest 50% of atoms held. In rev-vdW-DF2 its surface energy is 8% above that of the lowest face that was tried, (110). In rev-vdW-DF2's tests of this slab with Cl, CO and an adatom, a finer k-mesh than the energies' moved an energy of adsorption by up to 0.03 eV (1.5%), a wider cell (where the site was the same) by 0.010 eV (0.6%), and more held layers by 0.06 eV (3.7%), where the percentages are of those energies' mean size.", "method": "Plane-wave PAW DFT. rev-vdW-DF2 made the structures and vibrations, from starts that learned potentials proposed, and r²SCAN+rVV10, optB88-vdW and RPBE are single points on those structures. optB88-vdW is close kin to rev-vdW-DF2, so their agreement shows little, and RPBE has no dispersion, so it binds large fragments too weakly. A star marks what is adsorbed. Each fragment is alone in its cell on a clean face, where a film that grows is crowded and rough. Energies are electronic, with no zero-point energy unless they say so. The slab is Mo84, with its lowest 42 atoms held, in a cell of 1.20 nm² by 27.5 Å, with a dipole correction. Its k-mesh is 2×2 shifted for structures and 3×3 shifted for energies, which are extrapolated from a Gaussian smearing of 0.2 eV. Each energy had a search for lower electronic states. rev-vdW-DF2's also tested for a magnet, and the other methods have spin only where it found one. Free molecules and solids were relaxed in rev-vdW-DF2 too, in cells and meshes of their own, and each method has one cutoff for them and the slab. Atoms count as bonded within 1.22 times the sum of their covalent radii plus 0.1 Å, and hollows of different stacking aren't told apart. Wavenumbers are with the slab held still, so by the reduced mass the stretch of a bond to one of its atoms is too low, by up to about half where that atom is much the lighter.", "search": "The learned potential PET-MAD relaxed 112 starts, which were made by docking it at random sites. It then tried 96 changes to the lowest. Another learned potential relaxed 144 more starts. DFT relaxed 5 of the proposed structures.", "known_errors": ["Against 9 binding energies of H, O and small molecules on Ru, Rh and Ir, derived from measurements, the mean absolute error was 0.33 eV (29% of the mean size) in rev-vdW-DF2, 0.49 (43%) in r²SCAN+rVV10, 0.33 (29%) in optB88-vdW and 0.29 (25%) in RPBE. In rev-vdW-DF2, all of them were too strong. RPBE's error is mostly that of NH₃ and two alkanes, which it binds too weakly or not at all. In rev-vdW-DF2, 7 differences between them of over 0.2 eV (0.61 on average) were 25% off, and 100% had the right sign. So rev-vdW-DF2 missed our pass mark (0.2 eV and 25%, with differences under 50% off and 85% right in sign). Trends between faces are barely tested. No measured case had a halogen, a precursor or a large ligand, or was on Mo or a compound.", "A random 75 early fragments were searched again, about three times as hard and from another seed. In rev-vdW-DF2 that found a state over 0.1 eV lower (3% of a mean formation energy) in 6 of them, by at most 0.8 eV. The larger ones among them had had about 50 to 65 starts on PET-MAD, where later ones have 112."], "first_starts_that_became_something_else_on_PET-MAD": {"cyclo[C(CC)CHC(O)CHCHCH]* + H*": 16, "CHCHCHC(CC)CHCHO*": 5, "[C][C][C]1[CH][CH][CH]2[O][CH]2[CH]1*": 4, "cyclo[C(CC)CHCHCHCHCH]* + O*": 3, "others": 15}, "formation_energy_eV": {"reaction": "8 CH4(g) + H2O(g) → cyclo[C(CC)CHCH(O)CHCHCH]* + 14.5 H2(g)", "rev-vdW-DF2": 6.49, "r²SCAN+rVV10": 7.46, "optB88-vdW": 6.61, "RPBE": 9.63, "range": "3.14 eV, 42% of their mean size (0.97 eV without RPBE)", "signs": "agree"}, "in_rev-vdW-DF2": {"bonded": "C to 4 Mo; C to 3 Mo; C to 1 Mo (×4); O to 1 Mo; C to 2 Mo", "bonds_to_the_slab_Å": {"C1–Mo(s)": [2.1, 2.2, 2.22, 2.24], "C2–Mo(s)": [2.2, 2.5, 2.53], "C3–Mo(s)": [2.19], "C4–Mo(s)": [2.31], "C6–Mo(s)": [2.4], "C8–Mo(s)": [2.46], "O12–Mo(s)": [1.93], "C13–Mo(s)": [2.31, 2.52]}, "own_bonds_Å": {"C1–C2": 1.42, "C2–C3": 1.47, "C3–C4": 1.44, "C4–C6": 1.42, "C6–C8": 1.41, "C8–C10": 1.52, "C10–O12": 1.42, "C3–C13": 1.46, "C10–C13": 1.52}, "bader_charge_e": -2.54, "bader_charges_e": {"C1": -0.91, "C2": -0.47, "C3": -0.1, "C4": -0.13, "C6": -0.1, "C8": -0.15, "C10": 0.57, "O12": -1.07, "C13": -0.27}, "work_function_eV": {"clean": 4.27, "with_it": 4.11}, "d_band_centre_of_the_bonded_atoms_when_clean_eV": -0.16, "largest_move_of_a_slab_atom_Å": 0.22, "wavenumbers_cm-1": "120 163 177 210 261 308 311 353 410 420 446 462 494 518 563 610 642 705 743 796 823 873 899 938 969 1002 1037 1058 1100 1160 1234 1255 1276 1307 1316 1403 1429 2682 2825 3002 3062 3087", "poses_and_their_eV_above_it_on_the_structures_mesh": [["C to 4 Mo; C to 3 Mo; C to 1 Mo (×4); O to 1 Mo; C to 2 Mo", 0.0], ["C to 4 Mo; C to 3 Mo; C to 2 Mo (×2); C to 1 Mo (×3); O to 2 Mo", 0.12], ["C to 4 Mo; C to 3 Mo; C to 2 Mo (×2); C to 1 Mo (×3); O to 2 Mo", 0.18], ["C to 4 Mo (×2); C to 1 Mo (×5); O to 2 Mo", 0.19], ["C to 4 Mo; C to 3 Mo; C to 2 Mo (×2); C to 1 Mo (×3); O to 2 Mo", 0.29]], "structure_Å": "C1 0.00 0.00 0.47; C2 1.00 -0.91 0.92; C3 2.10 -0.49 1.79; C4 3.05 -1.47 2.24; H5 2.75 -2.51 2.37; C6 4.41 -1.08 2.36; H7 5.17 -1.85 2.54; C8 4.81 0.25 2.13; H9 5.88 0.50 2.20; C10 3.81 1.37 2.38; H11 3.66 1.52 3.48; O12 4.22 2.63 1.88; C13 2.58 0.88 1.64; H14 1.79 1.67 1.53; Mo(s) 1.03 -0.22 -1.48; Mo(s) -1.71 0.29 -0.71; Mo(s) 0.08 2.15 0.02; Mo(s) -0.64 -2.11 0.09; Mo(s) 1.85 -2.70 -0.64; Mo(s) 3.58 -0.60 0.17; Mo(s) 4.36 3.54 0.18; Mo(s) 2.71 1.78 -0.71"}, "run_times": ["a search for a fragment's poses with the learned potential PET-MAD (98 atoms): 1,110 s on 16 vCPUs (Intel Xeon).", "relaxations with a learned potential, and not DFT (98 atoms): 33 s on one shared H100.", "rev-vdW-DF2 relaxation of a slab, 6 runs (84 to 98 atoms): 71 to 344 s each on 16 vCPUs (AMD EPYC, Intel Xeon).", "rev-vdW-DF2 single point on a slab, with a search for lower electronic states, 3 runs (84 to 98 atoms): 73 to 595 s each on 16 vCPUs (AMD EPYC, Intel Xeon).", "r²SCAN+rVV10 single point on a slab, with a search for lower electronic states, 2 runs (84 to 98 atoms): 220 to 480 s each on 16 vCPUs (AMD EPYC, Intel Xeon).", "optB88-vdW single point on a slab, with a search for lower electronic states, 2 runs (84 to 98 atoms): 70 to 109 s each on 16 vCPUs (AMD EPYC).", "RPBE single point on a slab, with a search for lower electronic states, 2 runs (84 to 98 atoms): 80 to 97 s each on 16 vCPUs (AMD EPYC, Intel Xeon).", "rev-vdW-DF2 force constants of an adsorbate by finite differences in the DFT code, 3 runs (98 atoms): 747 to 1,098 s each on 16 vCPUs (AMD EPYC, Intel Xeon)."]}